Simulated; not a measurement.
{"material": "P6/mmm TaB₂(10-11) on Fddd TiSi₂(010)", "family": "joints between two conductors", "design": {"substrate": "TiSi2", "film": "TaB2", "fit": 1}, "method": "One abrupt interface between two stoichiometric slabs in vacuum, at 0 K, with the film strained to the substrate. Indices are on the axes of each space group's standard setting. Each crystal was relaxed beforehand in r²SCAN+rVV10 in VASP. The learned potential PET-MAD ranked its faces and endings, and with D3 chose the arrangement, and but for magnetic metals and some other magnets set the film's thinning and inner displacements and each slab's far face, which DFT holds as they are. r²SCAN+rVV10 in our DFT code (PAW, 480 eV, dipole correction) relaxed up to 6 Å on each side of the interface, and the same atoms of each slab alone, for up to three pairs of endings. The values are those of the pair with the highest work of separation less the cost of its two cuts, which is the potential's less what the bare slabs gain in DFT.", "check_against_measurements": {"summary": "The works were compared with published values for 30 pairs. The 6 pairs of solid elements, whose values rest on estimated surface energies, were 0.27 J/m² off (root mean square), but the 24 of a metal on a carbide, nitride or boride, mostly measured as liquid drops and then raised by 28% (the median by which the solid metals' calculated surface energies exceed their liquids' measured surface tensions), were 1.3 J/m² too high on average, and their differences hardly beat predicting none (1.15 against 1.26 J/m²). The work functions of 41 faces, nearly all of elements, were 0.31 eV off, and 0.11 eV too low on average. Works between other compounds, and the distance, are unchecked. About a fifth of the library was added after this comparison: most of its magnets, ordered alloys and semimetals, every crystal of over 24 atoms, and those with Pr, Nd or a noble gas.", "properties": {"work of separation": {"bar": "missed, with an error in a change of 1.18 J/m², against a bar of 0.45 and 1.44 for predicting no change", "least_change_taken_as_resolved": "1.45 J/m²"}, "contact potential": {"bar": "missed, with an error in a change of 0.41 eV, against a bar of 0.30 and 0.82 for predicting no change", "least_change_taken_as_resolved": "0.45 eV"}}}, "warnings": ["Nothing tests how far the two crystals would react in time, or whether this interface could be grown. Other faces, endings or oxygen contents can give very different values."], "caution": "Some of these results are doubtful; see the notes after them.", "substrate": {"formula": "TiSi2", "space_group": "Fddd", "lattice_lengths_A": [4.777, 8.226, 8.508], "face": "(010)", "cells_in_the_ending": 1, "outer_planes_before_relaxing": "Si, Ti at 0.7 Å, Si at 1.4 Å, Si at 2.1 Å", "on_the_relaxed_bare_face": "each element's outermost atom lies at a depth of 0.0 Å for Si and 0.6 Å for Ti", "bare_work_function_eV": 4.37}, "film": {"formula": "TaB2", "space_group": "P6/mmm", "lattice_lengths_A": [3.082, 3.082, 3.31], "face": "(10-11)", "cells_in_the_ending": 1, "outer_planes_before_relaxing": "B, Ta at 0.3 Å, B at 0.7 Å, B at 2.1 Å", "on_the_relaxed_bare_face": "each element's outermost atom lies at a depth of 0.0 Å for B and 0.4 Å for Ta", "note": "The lattice lengths are the unstrained crystal's, and the bare levels the strained film's.", "bare_work_function_eV": 4.52}, "fit": "6 cells of TaB₂(10-11) on 4 of TiSi₂(010), with [10-1-2] along [001], in 81.3 Å² and 180 atoms; the film is strained by +3.3% and +0.0% in the plane and −0.6% along its normal", "values": {"work_of_separation_J_per_m2": 2.71, "shortest_distance_across_A": 2.06, "contact_potential_eV": 0.15}, "standard_errors": {}, "definitions": {"work_of_separation_J_per_m2": "The energy to part the interface into two relaxed slabs, with the film still strained.", "shortest_distance_across_A": "The shortest distance between an atom of the substrate and one of the film.", "contact_potential_eV": "The film's work function less the substrate's, on the bare faces that join."}, "search": ["the learned potential PET-MAD, with D3's dispersion, relaxed 32 placings, and has a work of separation of 3.35 J/m² for this one", "TiSi₂ ends, before relaxing and in one cell of its face, in Si, Ti at 0.7 Å, Si at 1.4 Å, Si at 2.1 Å", "TaB₂ ends, before relaxing and in one cell of its face, in B, Ta at 0.3 Å, B at 0.7 Å, B at 2.1 Å"], "other_endings": [], "bonding": "shortest distance across 2.06 Å (B–Si, the film's atom first); contacts within 1.17 times their covalent radii and 0.7 Å of both atoms' shortest: B–Si 4.9 per nm² at 2.06–2.11 Å, B–Ti 11.1 per nm² at 2.24–2.71 Å, Ta–Si 8.6 per nm² at 2.49–3.27 Å", "structure": {"cell_A": [[0.0, 8.508, 0.0], [-9.554, 0.0, 0.0], [0.0, 0.0, 38.4]], "symbols": "Si Ti Si Si Ti Si Si Ti Si Si Ti Si Si Ti Si Si Ti Si Si Ti Si Si Ti Si Si Ti Si Si Ti Si Si Ti Si Si Ti Si Si Ti Si Si Ti Si Si Ti Si Si Ti Si Si Ti Si Si Ti Si Si Ti Si Si Ti Si Si Ti Si Si Ti Si Si Ti Si Si Ti Si B Ta B B Ta B B Ta B B Ta B B Ta B B Ta B B Ta B B Ta B B Ta B B Ta B B Ta B B Ta B B Ta B B Ta B B Ta B B Ta B B Ta B B Ta B B Ta B B Ta B B Ta B B Ta B B Ta B B Ta B B Ta B B Ta B B Ta B B Ta B B Ta B B Ta B B Ta B B Ta B B Ta B B Ta B B Ta B B Ta B", "substrate_atoms": 72, "positions_from_the_learned_potential_A": [[-3.59, 6.37, 7.39], [-7.16, 4.25, 7.92], [-5.97, 6.38, 8.66], [-4.78, 4.25, 9.07], [-3.59, 6.38, 9.99], [-7.17, 4.26, 10.68], [-5.98, 6.38, 11.23], [-4.78, 4.26, 11.97], [-3.58, 6.38, 12.69], [-7.17, 4.25, 13.31], [-5.96, 6.37, 14.04], [-4.78, 4.25, 14.79], [-3.58, 6.38, 15.29], [-7.18, 4.25, 16.04], [-1.32, 6.5, 16.78], [-4.81, 4.16, 17.67], [-3.58, 6.39, 18.07], [-7.93, 3.81, 18.41], [-1.2, 2.12, 7.39], [-4.77, 8.51, 7.92], [-3.58, 2.13, 8.66], [-2.39, 0.0, 9.07], [-1.2, 2.13, 9.99], [-4.78, 0.0, 10.68], [-3.59, 2.13, 11.23], [-2.39, 0.0, 11.97], [-1.19, 2.13, 12.69], [-4.78, 0.0, 13.31], [-3.59, 2.13, 14.06], [-2.41, 0.01, 14.77], [-1.21, 2.13, 15.29], [-4.78, 8.5, 16.1], [-8.39, 2.16, 16.6], [-2.47, 0.16, 17.5], [-0.79, 2.11, 18.25], [-5.85, 7.79, 18.43], [-8.37, 6.37, 7.39], [-2.38, 4.25, 7.92], [-1.19, 6.38, 8.66], [-9.55, 4.25, 9.07], [-8.36, 6.38, 9.99], [-2.39, 4.26, 10.68], [-1.2, 6.38, 11.23], [-9.55, 4.26, 11.97], [-8.36, 6.38, 12.69], [-2.39, 4.25, 13.31], [-1.2, 6.4, 14.04], [-9.55, 4.25, 14.7], [-8.36, 6.37, 15.29], [-2.39, 4.24, 16.03], [-5.85, 6.2, 16.69], [-0.15, 4.48, 17.16], [-8.2, 6.33, 18.29], [-2.26, 4.11, 18.5], [-5.98, 2.12, 7.39], [-9.55, 8.51, 7.92], [-8.36, 2.13, 8.66], [-7.16, 0.0, 9.07], [-5.97, 2.13, 9.99], [-0.0, 0.0, 10.68], [-8.36, 2.13, 11.23], [-7.17, 0.0, 11.97], [-5.97, 2.13, 12.69], [-9.55, 0.0, 13.31], [-8.36, 2.13, 14.0], [-7.14, 8.5, 14.69], [-5.97, 2.11, 15.33], [-0.04, 8.5, 15.97], [-3.66, 2.17, 16.83], [-7.44, 0.09, 17.1], [-6.17, 2.01, 18.23], [-0.23, 8.21, 18.43], [-3.5, 6.35, 31.01], [-5.1, 4.56, 30.62], [-5.1, 7.0, 30.73], [-5.1, 8.1, 29.0], [-3.5, 6.28, 28.63], [-3.51, 0.18, 28.32], [-5.1, 5.58, 26.94], [-5.1, 7.99, 26.59], [-3.51, 6.15, 26.25], [-3.51, 7.26, 24.87], [-5.1, 5.42, 24.56], [-5.1, 7.82, 24.2], [-3.5, 4.71, 22.85], [-3.5, 7.1, 22.5], [-5.12, 5.29, 22.19], [-5.11, 6.38, 20.75], [-3.59, 4.6, 20.54], [-3.52, 6.98, 20.22], [-6.69, 6.35, 31.01], [-8.28, 4.56, 30.62], [-8.28, 7.0, 30.73], [-8.28, 8.1, 29.0], [-6.69, 6.28, 28.63], [-6.69, 0.18, 28.32], [-8.28, 5.58, 26.94], [-8.28, 7.99, 26.59], [-6.69, 6.15, 26.25], [-6.69, 7.26, 24.87], [-8.29, 5.42, 24.53], [-8.29, 7.83, 24.18], [-6.7, 4.7, 22.84], [-6.7, 7.11, 22.48], [-8.28, 5.27, 22.11], [-8.27, 6.4, 20.71], [-6.66, 4.55, 20.51], [-6.68, 6.92, 20.09], [-5.1, 2.1, 31.01], [-6.69, 0.3, 30.62], [-6.69, 2.74, 30.73], [-6.69, 3.84, 29.0], [-5.1, 2.02, 28.63], [-5.1, 4.44, 28.32], [-6.69, 1.33, 26.94], [-6.69, 3.74, 26.59], [-5.1, 1.89, 26.25], [-5.1, 3.01, 24.87], [-6.7, 1.16, 24.54], [-6.7, 3.56, 24.19], [-5.09, 0.45, 22.86], [-5.1, 2.84, 22.49], [-6.69, 1.02, 22.14], [-6.66, 2.12, 20.7], [-5.05, 0.32, 20.56], [-5.07, 2.69, 20.12], [-0.32, 6.35, 31.01], [-1.91, 4.56, 30.62], [-1.91, 7.0, 30.73], [-1.91, 8.1, 29.0], [-0.32, 6.28, 28.63], [-0.32, 0.18, 28.32], [-1.91, 5.58, 26.94], [-1.91, 7.99, 26.59], [-0.32, 6.15, 26.25], [-0.32, 7.26, 24.87], [-1.9, 5.42, 24.53], [-1.91, 7.83, 24.19], [-0.32, 4.7, 22.79], [-0.32, 7.12, 22.44], [-1.9, 5.28, 22.11], [-1.91, 6.39, 20.67], [-0.29, 4.56, 20.39], [-0.32, 6.92, 20.01], [-8.28, 2.1, 31.01], [-0.32, 0.3, 30.62], [-0.32, 2.74, 30.73], [-0.32, 3.84, 29.0], [-8.28, 2.02, 28.63], [-8.28, 4.44, 28.32], [-0.32, 1.33, 26.94], [-0.32, 3.74, 26.59], [-8.28, 1.89, 26.25], [-8.28, 3.01, 24.87], [-0.32, 1.16, 24.51], [-0.32, 3.57, 24.17], [-8.29, 0.45, 22.8], [-8.29, 2.85, 22.42], [-0.33, 1.02, 22.07], [-0.36, 2.15, 20.67], [-8.25, 0.31, 20.45], [-8.28, 2.63, 20.01], [-1.91, 2.1, 31.01], [-3.51, 0.3, 30.62], [-3.51, 2.74, 30.73], [-3.51, 3.84, 29.0], [-1.91, 2.02, 28.63], [-1.91, 4.44, 28.32], [-3.51, 1.33, 26.94], [-3.51, 3.74, 26.59], [-1.91, 1.89, 26.25], [-1.91, 3.01, 24.87], [-3.5, 1.16, 24.55], [-3.5, 3.57, 24.19], [-1.91, 0.45, 22.8], [-1.91, 2.87, 22.44], [-3.49, 1.03, 22.17], [-3.53, 2.14, 20.72], [-1.97, 0.3, 20.39], [-2.0, 2.72, 20.05]], "relaxed_positions_A": [[-3.59, 6.37, 7.39], [-7.16, 4.25, 7.92], [-5.97, 6.38, 8.66], [-4.78, 4.25, 9.07], [-3.59, 6.38, 9.99], [-7.17, 4.26, 10.68], [-5.98, 6.38, 11.23], [-4.78, 4.26, 11.97], [-3.58, 6.38, 12.69], [-7.17, 4.25, 13.31], [-5.97, 6.37, 14.08], [-4.77, 4.26, 14.76], [-3.58, 6.39, 15.34], [-7.16, 4.26, 16.03], [-1.28, 6.51, 16.77], [-4.83, 4.21, 17.69], [-3.51, 6.38, 18.13], [-7.87, 3.85, 18.47], [-1.2, 2.12, 7.39], [-4.77, 8.51, 7.92], [-3.58, 2.13, 8.66], [-2.39, 0.0, 9.07], [-1.2, 2.13, 9.99], [-4.78, 0.0, 10.68], [-3.59, 2.13, 11.23], [-2.39, 0.0, 11.97], [-1.19, 2.13, 12.69], [-4.78, 0.0, 13.31], [-3.59, 2.13, 14.12], [-2.4, 0.0, 14.78], [-1.19, 2.15, 15.34], [-4.77, 8.51, 16.11], [-8.37, 2.18, 16.68], [-2.48, 0.16, 17.55], [-0.74, 2.11, 18.36], [-5.82, 7.81, 18.49], [-8.37, 6.37, 7.39], [-2.38, 4.25, 7.92], [-1.19, 6.38, 8.66], [-9.55, 4.25, 9.07], [-8.36, 6.38, 9.99], [-2.39, 4.26, 10.68], [-1.2, 6.38, 11.23], [-9.55, 4.26, 11.97], [-8.36, 6.38, 12.69], [-2.39, 4.25, 13.31], [-1.19, 6.39, 14.07], [-9.55, 4.26, 14.7], [-8.35, 6.39, 15.35], [-2.38, 4.27, 16.06], [-5.86, 6.22, 16.77], [-0.13, 4.46, 17.23], [-8.18, 6.36, 18.37], [-2.29, 4.06, 18.55], [-5.98, 2.12, 7.39], [-9.55, 8.51, 7.92], [-8.36, 2.13, 8.66], [-7.16, 0.0, 9.07], [-5.97, 2.13, 9.99], [-0.0, 0.0, 10.68], [-8.36, 2.13, 11.23], [-7.17, 0.0, 11.97], [-5.97, 2.13, 12.69], [-9.55, 0.0, 13.31], [-8.36, 2.13, 14.04], [-7.14, 8.52, 14.69], [-5.97, 2.12, 15.37], [-0.02, 8.53, 15.99], [-3.66, 2.19, 16.87], [-7.39, 0.08, 17.11], [-6.16, 2.03, 18.31], [-0.25, 8.19, 18.5], [-3.52, 6.31, 31.12], [-5.11, 4.51, 30.72], [-5.11, 6.95, 30.84], [-5.11, 8.05, 29.1], [-3.52, 6.23, 28.74], [-3.52, 0.14, 28.42], [-5.11, 5.54, 27.04], [-5.11, 7.95, 26.7], [-3.52, 6.1, 26.36], [-3.52, 7.22, 24.98], [-5.11, 5.39, 24.67], [-5.11, 7.79, 24.3], [-3.51, 4.67, 22.94], [-3.51, 7.06, 22.59], [-5.13, 5.24, 22.28], [-5.13, 6.34, 20.85], [-3.58, 4.56, 20.64], [-3.54, 6.93, 20.3], [-6.7, 6.31, 31.12], [-8.29, 4.51, 30.72], [-8.29, 6.95, 30.84], [-8.29, 8.05, 29.1], [-6.7, 6.23, 28.74], [-6.7, 0.14, 28.42], [-8.29, 5.54, 27.04], [-8.29, 7.95, 26.7], [-6.7, 6.1, 26.36], [-6.7, 7.22, 24.98], [-8.3, 5.37, 24.63], [-8.3, 7.79, 24.28], [-6.71, 4.67, 22.93], [-6.71, 7.07, 22.6], [-8.3, 5.23, 22.19], [-8.29, 6.39, 20.8], [-6.69, 4.53, 20.62], [-6.69, 6.89, 20.18], [-5.11, 2.05, 31.12], [-6.7, 0.26, 30.72], [-6.7, 2.7, 30.84], [-6.7, 3.8, 29.1], [-5.11, 1.98, 28.74], [-5.11, 4.39, 28.42], [-6.7, 1.28, 27.04], [-6.7, 3.69, 26.7], [-5.11, 1.85, 26.36], [-5.11, 2.97, 24.98], [-6.7, 1.13, 24.65], [-6.71, 3.54, 24.29], [-5.11, 0.41, 22.95], [-5.12, 2.8, 22.6], [-6.71, 0.97, 22.22], [-6.69, 2.09, 20.8], [-5.08, 0.28, 20.66], [-5.1, 2.66, 20.24], [-0.33, 6.31, 31.12], [-1.92, 4.51, 30.72], [-1.92, 6.95, 30.84], [-1.92, 8.05, 29.1], [-0.33, 6.23, 28.74], [-0.33, 0.14, 28.42], [-1.92, 5.54, 27.04], [-1.92, 7.95, 26.7], [-0.33, 6.1, 26.36], [-0.33, 7.22, 24.98], [-1.92, 5.39, 24.63], [-1.92, 7.79, 24.28], [-0.33, 4.67, 22.89], [-0.34, 7.08, 22.56], [-1.91, 5.23, 22.19], [-1.92, 6.36, 20.77], [-0.31, 4.53, 20.49], [-0.33, 6.88, 20.09], [-8.29, 2.05, 31.12], [-0.33, 0.26, 30.72], [-0.33, 2.7, 30.84], [-0.33, 3.8, 29.1], [-8.29, 1.98, 28.74], [-8.29, 4.39, 28.42], [-0.33, 1.28, 27.04], [-0.33, 3.69, 26.7], [-8.29, 1.85, 26.36], [-8.29, 2.97, 24.98], [-0.33, 1.12, 24.62], [-0.34, 3.53, 24.27], [-8.3, 0.42, 22.9], [-8.31, 2.83, 22.56], [-0.34, 0.97, 22.15], [-0.36, 2.14, 20.77], [-8.28, 0.3, 20.55], [-8.29, 2.62, 20.1], [-1.92, 2.05, 31.12], [-3.52, 0.26, 30.72], [-3.52, 2.7, 30.84], [-3.52, 3.8, 29.1], [-1.92, 1.98, 28.74], [-1.92, 4.39, 28.42], [-3.52, 1.28, 27.04], [-3.52, 3.69, 26.7], [-1.92, 1.85, 26.36], [-1.92, 2.97, 24.98], [-3.5, 1.14, 24.66], [-3.51, 3.54, 24.3], [-1.92, 0.42, 22.91], [-1.93, 2.81, 22.56], [-3.5, 0.99, 22.25], [-3.54, 2.1, 20.8], [-1.97, 0.26, 20.51], [-2.01, 2.68, 20.12]], "largest_force_eV_per_A": 0.045}, "notes_on_the_results": {"warnings": ["The joined cell has rearranged, moving an atom of Si in TiSi₂ by 1.3 Å, and another search could end elsewhere.", "Alone, the slab of TiSi₂ has rearranged, moving an atom of Si by 1.3 Å. Its bare levels are that slab's, and the work is measured against it."]}, "run_times": ["structure search with the learned potential PET-MAD and D3 (180 atoms): 405 s on 16 vCPUs (AMD EPYC).", "r²SCAN+rVV10 relaxation of a slab in our DFT code, 3 runs (72 to 180 atoms): 72 to 186 s each on 16 vCPUs (AMD EPYC, Intel Xeon).", "r²SCAN+rVV10 single point of a slab in our DFT code, 3 runs (72 to 180 atoms): 50 to 278 s each on 16 vCPUs (AMD EPYC)."]}